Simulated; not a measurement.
{"formula": "Hg4CdTe5", "space_group": "P3m1", "property": "vacancy", "of": {"defect": "Hg vacancy", "site": ["Hg", "1b", "1/3", "2/3", 0.6997], "charge": 0}, "method": {"name": "r²SCAN+rVV10 supercell, relaxed in a fixed cell", "program": "dft", "known_error": "In 25 pure metals the vacancy's energy was 0.3 eV from the measured one on average and up to 1.1 eV off; no alloy or metallic compound was checked, and of magnetic compounds only two oxides, whose O vacancies were 0.3 and 0.9 eV too high."}, "notes": ["It is in a supercell of 80 atoms that repeats every 9.2 Å.", "Its cell was run without spin, so no moment was looked for. The defect shifts the Fermi level of so small a cell, so the energy can lie 0.5 eV above a lone defect's.", "In the compound the chemical potential of Hg is at most its element's, and wherever it is lower, the vacancy costs less by as much.", "An element's sites are numbered in the order in which the structure lists them.", "The values leave out spin–orbit coupling."], "caution": "The crystal's structure or ground state is in some doubt; see the notes after the results.", "values": {"formation_energy_with_its_atom_put_in_its_element_eV": 1.34, "the_same_with_no_atom_moved_eV": 1.93, "element_as": "solid Hg (space group R-3m)", "change_of_net_moment_muB": null}, "structure": {"cell": {"a": 4.606, "c": 37.833}, "sites": [["Hg", "1a", 0, 0, 0], ["Hg", "1a", 0, 0, 0.1999], ["Hg", "1a", 0, 0, 0.3996], ["Hg", "1a", 0, 0, 0.5996], ["Hg", "1a", 0, 0, 0.7998], ["Hg", "1b", "1/3", "2/3", 0.4995], ["Hg", "1b", "1/3", "2/3", 0.6997], ["Hg", "1b", "1/3", "2/3", 0.8999], ["Cd", "1b", "1/3", "2/3", 0.0997], ["Cd", "1b", "1/3", "2/3", 0.2994], ["Te", "1a", 0, 0, 0.0749], ["Te", "1a", 0, 0, 0.2747], ["Te", "1a", 0, 0, 0.4744], ["Te", "1a", 0, 0, 0.6745], ["Te", "1a", 0, 0, 0.8746], ["Te", "1b", "1/3", "2/3", 0.1745], ["Te", "1b", "1/3", "2/3", 0.3743], ["Te", "1b", "1/3", "2/3", 0.5744], ["Te", "1b", "1/3", "2/3", 0.7745], ["Te", "1b", "1/3", "2/3", 0.9747]], "relaxed_in": "r²SCAN+rVV10", "starting_structure": "a calculated one from the Alexandria database"}, "ground_state": {"method": "r²SCAN+rVV10", "program": "dft", "energy_above_hull_meV_per_atom": 8, "magnetic_order": "none"}, "notes_on_the_results": {"notes": ["Of the sites that DFT relaxed, the cheapest is Hg7.", "Relaxing moves the nearest atoms: 4 Te by 0.30 Å inwards on average.", "A learned potential (PET-OMat) gave DFT its first guesses, and found no other low minimum by pushing the atoms around this vacancy. From the undistorted crystal, DFT reached the same energy. Also relaxed: Hg4, 0.01 eV higher (its largest move is Hg's 0.38 Å); Hg5, 0.01 eV higher (its largest move is Hg's 0.36 Å); Hg6, 0.03 eV higher (its largest move is Hg's 0.37 Å); Hg8, 0.04 eV higher; Hg3, 0.14 eV higher; Hg1, 0.19 eV higher; Hg2, 0.33 eV higher. Part of that comparison is only on the relaxation's coarser k-points.", "The remaining notes are on the crystal's structure and ground state.", "The ground state's bands, in r²SCAN+rVV10, touch or overlap only slightly, and that functional can close a real gap."]}, "run_times": {"this_property": ["The learned potential PET-OMat, relaxations of a supercell with a vacancy (79 atoms, 8 defect positions): 1.7 min on 16 vCPUs (AMD EPYC).", "r²SCAN+rVV10 relaxation in a fixed cell, 17 runs (9 k-points): from 1.7 min (79 atoms, 7 steps) to 2.5 min (79 atoms, 6 steps) on 16 vCPUs (AMD EPYC), summing to 36 min.", "r²SCAN+rVV10 single point (20 atoms, 392 k-points): 60 s on 16 vCPUs (AMD EPYC).", "r²SCAN+rVV10 single point (20 atoms, 36 k-points): 37 s on 4 vCPUs (Intel Xeon Platinum 8375C).", "r²SCAN+rVV10 single point, 14 runs (79 atoms): from 48 s (9 k-points) to 4.7 min (98 k-points) on 16 vCPUs (AMD EPYC), summing to 34 min.", "Together these used 20 vCPU-hours.", "Its runs, timed or not, include those on the perfect crystal, but not any shared ones behind its element's energy."]}}